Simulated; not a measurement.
{"fragment": "Al(CH3)2", "formula": "AlC2H6", "covered_by": "(Cp)*, 7 in the cell, or 3.8 a nm²", "abbreviations": {"Cp": "cyclopentadienyl, C5H5"}, "face": "θ-CuAl₂(001)", "about": "Part of a network of reactions for the thermal atomic layer deposition of CuAl2 on itself. The slab was cut from the crystal at rev-vdW-DF2's lattice (a = 6.044, c = 4.870 Å), and is 7.1 Å thick, with its lowest 55% of atoms held and Al outermost. In rev-vdW-DF2 it had the lowest surface energy of 29 endings of 9 low-index faces that aren't polar, each in its smallest cell, at chemical potentials midway between those of the film's equilibria with its two neighbouring solids. In rev-vdW-DF2's tests of this slab with Cl, CO and an adatom, a finer k-mesh than the energies' moved an energy of adsorption by up to 0.07 eV (5.8%), a wider cell (where the site was the same) by 0.02 eV (1.8%), and more held layers by 0.10 eV (8.0%), where the percentages are of those energies' mean size. The film is taken to be this form of the crystal, though it may grow in another, or be amorphous.", "method": "Plane-wave PAW DFT in our DFT code. rev-vdW-DF2 made the structures and vibrations, from starts that learned potentials proposed, and r²SCAN+rVV10, optB88-vdW and RPBE are single points on those structures. optB88-vdW is close kin to rev-vdW-DF2, so their agreement shows little. RPBE has no dispersion, so it binds large fragments too weakly, to the slab and to each other. A star marks what is adsorbed. Energies are electronic, with no zero-point energy unless they say so. PET-MAD ran with D3 dispersion. The slab is Al80Cu30, with its lowest 60 atoms held, in a cell of 1.83 nm² by 27.5 Å, with a dipole correction. Its k-mesh is 2×2 shifted for structures and 3×3 for energies, which are extrapolated from a Gaussian smearing of 0.2 eV. Each energy had a search for lower electronic states. rev-vdW-DF2's also tested for a magnet, and the other methods have spin only where it found one. In a bond or a structure the slab's atoms are marked (s) and the layer's (l), and z is from the slab's highest atom under the layer alone. Atoms count as bonded within 1.22 times the sum of their covalent radii plus 0.1 Å, and hollows of different stacking aren't told apart. Wavenumbers are with the slab held still, so by the reduced mass the stretch of a bond to one of its atoms is too low, by up to about half where that atom is much the lighter. The layer is held still too, so the stretch of a heavy atom's bond to one of its light atoms can be several times too low. The layer's copies are spectators, and whatever the equation names is added to them. Every structure has that same count, which stay whole on the slab but are arranged anew, and its energy is taken against the layer alone, as its own search arranged it, which needn't be the lowest way. What is added can squeeze the spectators into the rest of a small cell, which can cost more than on a wide face at this coverage. Only a metal atom that is added, bare or in a complex, may bond to spectators, and not if one of its ligands is their like. Any other bond to one counts as another species, and so as another step. Whether such a layer would form, or last at a process's temperature, isn't tested here.", "the_layer_alone_in_rev-vdW-DF2": {"copies_by_their_bonds": {"C to 1 Al (×3)": 3, "C to 1 Al (×2)": 2, "C to 1 Al": 2}, "it_rebuilds_the_face": "It moves atoms of the slab by up to about 0.9 Å."}, "known_errors": ["Against 9 binding energies of H, O and small molecules on Ru, Rh and Ir, derived from measurements, the mean absolute error was 0.33 eV (29% of the mean size) in rev-vdW-DF2, 0.49 (43%) in r²SCAN+rVV10, 0.33 (29%) in optB88-vdW and 0.29 (25%) in RPBE. In rev-vdW-DF2, all of them were too strong. RPBE's error is mostly that of NH₃ and two alkanes, which it binds too weakly or not at all. In rev-vdW-DF2, 7 differences between them of over 0.2 eV (0.61 on average) were 25% off, and 100% had the right sign. So rev-vdW-DF2 missed our pass mark (0.2 eV and 25%, with differences under 50% off and 85% right in sign). Trends between faces are barely tested. No measured case had a halogen, a precursor or a large ligand, or was on Mo or a compound.", "In all 26 whole reactions that were checked against tabulated enthalpies (of metal halides, carbonyls and RuO₄), all four methods put the way from the gaseous precursor to the film too far uphill, by a mean 1.6 to 1.9 eV a molecule (47% to 57% of the mean size). Their spread doesn't show this error, and how it's shared among the steps is unknown.", "That check is of clean faces. Among spectators only two values were checked, water's binding among O on Ru and CO's barrier to burning among O on Rh (with 0.44 of a layer, against the measured 0.5), and the mean absolute error was 0.18 eV (20% of the mean size) in rev-vdW-DF2, 0.33 (37%) in r²SCAN+rVV10, 0.18 (21%) in optB88-vdW and 0.27 (30%) in RPBE. These are too few for a pass.", "A lower arrangement may exist. A fragment that is no step's reactant has seldom had such a start.", "Of 161 random states and tops on covered faces, a search twice as long from another seed found one lower by over 0.1 eV for 29 (18%), by 1.12 eV at most, and only a higher one for 25. It found one for 1 of the 2 that had none.", "In 14 random cases with no spin in the narrower cells, VASP's r²SCAN+rVV10 gave the saddles' heights over their two ends within 0.008 eV of this program's on average (1.0% of their mean size), and 0.04 eV at worst."], "search": "The learned potential PET-MAD relaxed 122 starts, and then 64 changes to the lowest. Some were set aside, as a spectator rose out of contact with the slab (35 starts); two spectators came within bonding distance (7 starts); one of the slab's atoms left its site (3 starts); a spectator broke up (2 starts). Another learned potential relaxed the lowest again. DFT relaxed 4 of the proposed structures.", "reaction": "Al(solid) + 2 CH4(g) → Al(CH3)2* + H2(g)", "its_energy_eV": {"covered": {"rev-vdW-DF2": 1.45, "r²SCAN+rVV10": 1.68, "optB88-vdW": 1.24, "RPBE": 2.48, "range": "1.24 eV, 72% of their mean size (0.44 eV without RPBE)", "signs": "agree"}, "clean": {"rev-vdW-DF2": 0.77, "r²SCAN+rVV10": 0.75, "optB88-vdW": 0.66, "RPBE": 1.39}}, "rise_from_the_clean_face_eV": {"rev-vdW-DF2": 0.68, "r²SCAN+rVV10": 0.93, "optB88-vdW": 0.58, "RPBE": 1.09, "range": "0.51 eV, 62% of their mean size (0.35 eV without RPBE)", "signs": "agree"}, "in_rev-vdW-DF2": {"bonded": "Al to 1 Al; Al to a spectator's C", "bonded_on_the_clean_face": "Al to 4 Al and 1 Cu; C to 1 Al", "bonds_to_the_slab_Å": {"Al1–Al(s)": [2.7]}, "own_bonds_Å": {"Al1–C2": 1.99, "C2–H3": 1.11, "C2–H4": 1.11, "C2–H5": 1.1, "Al1–C6": 1.99, "C6–H7": 1.1, "C6–H8": 1.1, "C6–H9": 1.1}, "bader_charge_e": 0.45, "bader_charges_e": {"Al1": 1.95, "C2": -0.71, "H3": -0.06, "H4": -0.01, "H5": 0.01, "C6": -0.7, "H7": -0.02, "H8": -0.01, "H9": -0.01}, "work_function_eV": {"the_layer_alone": 4.17, "with_it": 4.17}, "wavenumbers_cm-1": "97 111 137 144 159 197 209 226 273 543 570 604 639 649 672 1165 1176 1382 1392 1397 1422 2879 2921 2932 2982 3011 3046", "to_the_nearest_spectators_Å": ["Al1–C(l) 2.27", "H5–H(l) 1.96", "H8–H(l) 2.27"], "structure_Å": "Al1 0.00 0.00 2.37; C2 1.50 1.30 2.57; H3 2.31 1.29 1.83; H4 1.98 1.15 3.56; H5 1.08 2.31 2.56; C6 0.01 -1.60 3.56; H7 -0.77 -1.54 4.33; H8 -0.12 -2.56 3.05; H9 0.98 -1.64 4.08; Al(s) -0.69 -0.60 -0.17; C(l) -1.94 1.09 2.84; H(l) 1.50 3.96 3.54; H(l) 0.54 -4.49 2.07"}, "notes": ["Some of the clean face's values are from a cell of another width."], "doubts": ["Some of these results are doubtful; see the notes after them."], "notes_on_the_results": {"doubts": ["Al(CH3)2*, with the layer, moves an atom of the slab by about 0.77 Å, so it doesn't simply lie on the face as that was cut.", "In rev-vdW-DF2 3 of 4 starts of Al(CH3)2* didn't stay as they were. The lowest of those bonded to a spectator, or changed or pushed off one, 1.03 eV below the given state, which may be short-lived."]}, "run_times": ["a search for a fragment's layers with the learned potential PET-MAD (260 atoms): 10,960 s on 16 vCPUs (AMD EPYC).", "anneals by molecular dynamics, and relaxations with a learned potential, and not DFT (180 atoms): 95 s on one shared H100.", "relaxations with a learned potential, and not DFT, 2 runs (180 to 189 atoms): 2 to 6 s each on one shared H100.", "rev-vdW-DF2 relaxation of a slab in our DFT code, 9 runs (180 to 189 atoms): 311 to 2,053 s each on 16 vCPUs (AMD EPYC, Intel Xeon).", "rev-vdW-DF2 single point on a slab in our DFT code, with a search for lower electronic states, 3 runs (180 atoms): 63 to 484 s each on 16 vCPUs (AMD EPYC).", "a search for a fragment's poses with the learned potential PET-MAD (119 atoms): 547 s on 16 vCPUs (Intel Xeon).", "a search for a fragment's poses among spectators with the learned potential PET-MAD (189 atoms): 2,218 s on 16 vCPUs (Intel Xeon).", "r²SCAN+rVV10 single point on a slab in our DFT code, with a search for lower electronic states, 2 runs (180 to 189 atoms): 246 to 354 s each on 16 vCPUs (AMD EPYC).", "optB88-vdW single point on a slab in our DFT code, with a search for lower electronic states, 2 runs (180 to 189 atoms): 135 to 164 s each on 16 vCPUs (AMD EPYC).", "RPBE single point on a slab in our DFT code, with a search for lower electronic states, 2 runs (180 to 189 atoms): 119 to 129 s each on 16 vCPUs (AMD EPYC).", "a run of our DFT code that needed more memory (189 atoms): 891 s on 16 vCPUs (Intel Xeon).", "rev-vdW-DF2 single point on a slab in our DFT code, with a search for lower electronic states (189 atoms): 186 s on 32 vCPUs (AMD EPYC).", "rev-vdW-DF2 force constants of an adsorbate by finite differences in our DFT code, 2 runs (189 atoms): 752 to 1,896 s each on 16 vCPUs (AMD EPYC, Intel Xeon)."]}